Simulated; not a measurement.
{"formula": "Rb3AcPu2S6", "space_group": "C2/m", "property": "Bader charges", "method": {"name": "r²SCAN+rVV10, with Bader's analysis of the density", "program": "our DFT code", "known_error": "In our tests on over 100 crystals, our DFT code's and VASP's mean charges of an element differed by 0.01 e in the median, and by about 0.3 e at most, in perchlorates, where our DFT code's match a calculation with all the electrons."}, "notes": ["A Bader charge is not an oxidation state: in a salt it's usually smaller, and in an alloy it also counts how the atoms share the space.", "Our own script averages the atoms' charges, and gives any maximum of the density on a bond between two like atoms of a non-metal or metalloid to those atoms.", "The values leave out spin–orbit coupling.", "The remaining notes are on the crystal's structure and ground state.", "A partly filled 5f shell has several states in r²SCAN, and a calculation can end in one that is up to 0.1 eV per atom above the lowest, with another gap and another ranking of the magnetic orders.", "r²SCAN puts the filled 5f levels of plutonium too high and the empty ones too low, so the real gap may be much wider than r²SCAN's.", "r²SCAN+rVV10 can choose the wrong magnetic order, or give one to a crystal that really has none."], "caution": "The crystal's structure or ground state is in some doubt; see the notes after the results.", "values": {"mean_charges_e": {"Rb": 0.8, "Ac": 2.05, "Pu": 1.84, "S": -1.35}, "mean_basin_volumes_Å3": {"Rb": 28.3, "Ac": 24.9, "Pu": 21.2, "S": 34.2}}, "structure": {"cell": {"a": 7.398, "b": 12.727, "c": 7.981, "beta": 108.01}, "sites": [["Rb", "2a", 0, 0, 0], ["Rb", "4g", 0, 0.3355, 0], ["Ac", "2d", 0, 0.5, 0.5], ["Pu", "4h", 0, 0.1668, 0.5], ["S", "4i", 0.2187, 0, 0.6985], ["S", "8j", 0.2403, 0.3257, 0.6994]], "relaxed_in": "r²SCAN+rVV10", "starting_structure": "a calculated one from the Alexandria database"}, "ground_state": {"method": "r²SCAN+rVV10", "program": "our DFT code", "energy_above_hull_meV_per_atom": 8, "magnetic_order": "ferromagnetic", "kind_of_order_is_decided_in_this_method": false}, "notes_on_the_results": {"notes": ["The remaining notes are on the crystal's structure and ground state.", "The ground state's moments on plutonium are the spins alone, without the orbital moments that spin–orbit coupling brings. The real moments on plutonium, and their order, may be quite different, or they may vanish.", "The magnetic order is undecided, since the lowest states are too close to rank with confidence.", "The gap depends on the order: in r²SCAN+rVV10 and on the same k-points, another state, with opposed spins and no net moment, has a gap that is 0.19 eV wider."]}, "run_times": {"this_property": ["Our DFT code, r²SCAN+rVV10 single point with Bader charges (12 atoms, 144 k-points, spin-polarised): 96 s on 16 vCPUs (Intel Xeon)."]}}